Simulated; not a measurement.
{"formula": "CsCuZrS3", "space_group": "Cmcm", "property": "an insulator's quasiparticle gap, with spin–orbit coupling", "method": {"name": "G₀W₀ with spin–orbit coupling, starting from the crystal as relaxed in r²SCAN", "program": "dft", "run_in": "G₀W₀ with spin–orbit coupling", "as_run": ["G₀W₀ from r²SCAN, by the DFT code, on the structure that r²SCAN relaxed in the DFT code, with the screening's full dependence on frequency and without phonons. Each band edge is then moved as spin–orbit coupling moves it in r²SCAN."], "by_quantity": ["band gap, least direct gap: G₀W₀ from r²SCAN, plus r²SCAN's shift by spin–orbit coupling"], "in_general": "One step of many-body perturbation theory corrects the band edges, usually r²SCAN's. With elements beyond Ni, each then moves as spin–orbit coupling moves it in r²SCAN. Excitons and phonons are left out. On 23 heavy-atom crystals it missed measured gaps by 0.2 eV on average and 0.9 at worst, mostly too wide. Beyond those, CsF's was 0.8 too narrow. Those tests extrapolated the basis, where this calculation takes the DFT code's correction for it, and their errors needn't hold where compact d or f levels form a band edge. The DFT code calculates the quasiparticle levels, and r²SCAN's with and without the coupling. Our own scripts extrapolate the first in k-points, apply the DFT code's correction for the incomplete basis, interpolate them onto the crystal's denser bands, and add the coupling's effect.", "caveats": ["No parameter was fitted to measurement, but r²SCAN is G₀W₀'s usual start here because it came nearest to measured gaps in tests, which may have included this crystal."]}, "notes": ["G₀W₀ from r²SCAN, by the DFT code, on the structure that r²SCAN relaxed in the DFT code, with the screening's full dependence on frequency and without phonons. Each band edge is then moved as spin–orbit coupling moves it in r²SCAN."], "caution": "Some of these results are doubtful; see the notes after them.", "values": {"band_gap_by_G₀W₀_plus_r²SCAN's_shift_by_spin–orbit_coupling_in_eV": 1.73, "least_direct_gap_by_G₀W₀_plus_r²SCAN's_shift_by_spin–orbit_coupling_in_eV": 1.73, "excess_of_the_least_direct_gap_over_the_band_gap_by_G₀W₀_plus_r²SCAN's_shift_by_spin–orbit_coupling_in_eV": 0}, "structure": {"cell": {"a": 3.786, "b": 15.514, "c": 9.86}, "sites": [["Cs", "4c", 0, 0.258, 0.25], ["Cu", "4c", 0, 0.5338, 0.25], ["Zr", "4a", 0, 0, 0], ["S", "4c", 0, 0.9459, 0.25], ["S", "8f", 0, 0.3901, 0.5521]], "relaxed_in": "r²SCAN", "starting_structure": "a calculated one from the Alexandria database"}, "notes_on_the_results": {"notes": ["Band gap in G₀W₀, with spin–orbit coupling: 1.73 eV, direct, at Γ. Other k-points, in another valley or along a flat band, lie so near an edge in energy that whether the gap is direct is too close to tell. Taken at face value, the valence band is 0.03 eV lower at the zone-boundary point k = (0, 1, 0) than at Γ, and the conduction band is about as high at the zone-boundary point k = (0, 1, 0) as at Γ. Here k is in the reciprocal axes of the conventional cell. Without the coupling the band gap is 1.73 eV. The steps and the error that follow are of that gap.", "In r²SCAN, G₀W₀'s two edge states lie 0.87 eV apart. With bare exact exchange in place of r²SCAN's exchange and correlation they would lie 9.7 eV apart, so screening takes back 8.0 eV. The quasiparticles' weights Z are 0.71 at the top and 0.75 at the bottom.", "Convergence: 60 k-points, with the screening and the empty bands cut off at 100 eV, give an unconverged 1.38 eV between the final edge states. Extrapolating the mesh, from 24 and 60 points, changes that by 0.00 eV. The DFT code's own correction for the incomplete basis, taken from two further runs on that finer mesh, one without it and one with it and with the program's own choice of bands and screening cutoff, changes those states' separation by +0.34 eV. The numerical error is about ±0.25 eV, mostly from the basis. That error's share from the basis isn't measured for this crystal, but is taken as 40% of the correction, and at least 0.25 eV.", "The compact d levels of Cu converge very slowly with the basis in GW, so where they form a band edge, the gap rests on the DFT code's correction for that basis, and may be off by a few tenths of an eV."], "on_the_method": {"caveats": ["The compact d levels of Cu converge very slowly with the basis in GW, so where they form a band edge, the gap rests on the DFT code's correction for that basis, and may be off by a few tenths of an eV.", "The numerical error is about ±0.25 eV, mostly from the basis. That error's share from the basis isn't measured for this crystal, but is taken as 40% of the correction, and at least 0.25 eV."], "uncertainty_of_the_calculation": {"band gap": "0.25 eV"}}}, "run_times": {"this_calculation": ["G₀W₀@r²SCAN quasiparticle energies with their ground state, 2 runs (12 atoms, 716 bands, 100 eV screening cutoff): 23 s (24 k-points) and 75 s (60 k-points) on 16 vCPUs.", "G₀W₀@r²SCAN quasiparticle energies without the basis correction, with their ground state (12 atoms, 60 k-points, 716 bands, 100 eV screening cutoff): 2.0 min on 16 vCPUs (Intel Xeon).", "G₀W₀@r²SCAN quasiparticle energies with the basis correction, with their ground state (12 atoms, 60 k-points, 419 bands, 100 eV screening cutoff): 1.9 min on 16 vCPUs (Intel Xeon).", "r²SCAN single point with band energies (12 atoms, 80 k-points, bands at 21 k-points): 10 s on 4 vCPUs (AMD EPYC).", "r²SCAN+SOC single point with band energies (12 atoms, 81 k-points, with a search for the band edges over many further k-points): 19 s on 16 vCPUs (Intel Xeon).", "Together these used 95 vCPU-minutes."]}}